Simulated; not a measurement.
{"formula": "C8H18BrNO2SZn", "space_group": "P-1", "property": "electric field gradients and quadrupole couplings", "method": {"name": "r²SCAN+rVV10", "program": "dft", "known_error": "In our tests on 74 crystals, 83 quadrupole couplings of various elements lay typically 10% from the measured ones, and within 25% four times in five, though small ones can be far off."}, "notes": ["The gradients are for atoms at rest. Vzz is the tensor's principal value of largest size. A coupling is the size of eQVzz/h, for the isotope's tabulated quadrupole moment Q (Stone, IAEA, INDC(NDS)-0833, 2021). A site's number counts its element's sites in the structure's order.", "Our tests had no ²H, and no ¹⁴N in a molecule. Where water or a CH₃, NH₃ or NH₄ group turns, a measured coupling is an average, and can be far smaller.", "The remaining notes are on the crystal's structure and ground state.", "In a crystal of molecules, the gap in r²SCAN+rVV10 was typically 35 to 45% narrower than by G₀W₀ in our tests."], "values": {"sites": {"N": {"Vzz_1e21_V_per_m2": -8.85, "asymmetry": 0.05, "isotope": "14N", "quadrupole_coupling_size_MHz": 4.37, "highest_NQR_line_MHz": 3.33}, "H1": {"Vzz_1e21_V_per_m2": 2.73, "asymmetry": 0.07, "isotope": "2H", "quadrupole_coupling_size_MHz": 0.189, "highest_NQR_line_MHz": 0.145}, "H2": {"Vzz_1e21_V_per_m2": 2.71, "asymmetry": 0.08, "isotope": "2H", "quadrupole_coupling_size_MHz": 0.187, "highest_NQR_line_MHz": 0.144}, "H3": {"Vzz_1e21_V_per_m2": 2.79, "asymmetry": 0.04, "isotope": "2H", "quadrupole_coupling_size_MHz": 0.193, "highest_NQR_line_MHz": 0.146}, "H4": {"Vzz_1e21_V_per_m2": 2.78, "asymmetry": 0.04, "isotope": "2H", "quadrupole_coupling_size_MHz": 0.192, "highest_NQR_line_MHz": 0.147}, "H5": {"Vzz_1e21_V_per_m2": 2.61, "asymmetry": 0.07, "isotope": "2H", "quadrupole_coupling_size_MHz": 0.18, "highest_NQR_line_MHz": 0.138}, "H6": {"Vzz_1e21_V_per_m2": 2.82, "asymmetry": 0.02, "isotope": "2H", "quadrupole_coupling_size_MHz": 0.195, "highest_NQR_line_MHz": 0.147}, "H7": {"Vzz_1e21_V_per_m2": 2.8, "asymmetry": 0.1, "isotope": "2H", "quadrupole_coupling_size_MHz": 0.193, "highest_NQR_line_MHz": 0.15}, "H8": {"Vzz_1e21_V_per_m2": 2.83, "asymmetry": 0.03, "isotope": "2H", "quadrupole_coupling_size_MHz": 0.195, "highest_NQR_line_MHz": 0.148}, "H9": {"Vzz_1e21_V_per_m2": 2.76, "asymmetry": 0.04, "isotope": "2H", "quadrupole_coupling_size_MHz": 0.191, "highest_NQR_line_MHz": 0.145}, "H10": {"Vzz_1e21_V_per_m2": 2.75, "asymmetry": 0.07, "isotope": "2H", "quadrupole_coupling_size_MHz": 0.19, "highest_NQR_line_MHz": 0.146}, "H11": {"Vzz_1e21_V_per_m2": 2.92, "asymmetry": 0.1, "isotope": "2H", "quadrupole_coupling_size_MHz": 0.202, "highest_NQR_line_MHz": 0.156}, "H12": {"Vzz_1e21_V_per_m2": 2.82, "asymmetry": 0.03, "isotope": "2H", "quadrupole_coupling_size_MHz": 0.195, "highest_NQR_line_MHz": 0.147}, "H13": {"Vzz_1e21_V_per_m2": 2.67, "asymmetry": 0.02, "isotope": "2H", "quadrupole_coupling_size_MHz": 0.185, "highest_NQR_line_MHz": 0.14}, "H14": {"Vzz_1e21_V_per_m2": 2.75, "asymmetry": 0.02, "isotope": "2H", "quadrupole_coupling_size_MHz": 0.19, "highest_NQR_line_MHz": 0.144}, "H15": {"Vzz_1e21_V_per_m2": 2.82, "asymmetry": 0.04, "isotope": "2H", "quadrupole_coupling_size_MHz": 0.195, "highest_NQR_line_MHz": 0.148}, "H16": {"Vzz_1e21_V_per_m2": 2.69, "asymmetry": 0.02, "isotope": "2H", "quadrupole_coupling_size_MHz": 0.186, "highest_NQR_line_MHz": 0.14}, "H17": {"Vzz_1e21_V_per_m2": 2.8, "asymmetry": 0.03, "isotope": "2H", "quadrupole_coupling_size_MHz": 0.193, "highest_NQR_line_MHz": 0.146}, "H18": {"Vzz_1e21_V_per_m2": 2.79, "asymmetry": 0.03, "isotope": "2H", "quadrupole_coupling_size_MHz": 0.193, "highest_NQR_line_MHz": 0.146}, "Zn": {"Vzz_1e21_V_per_m2": -8.16, "asymmetry": 0.49, "isotope": "67Zn", "quadrupole_coupling_size_MHz": 24.1, "highest_NQR_line_MHz": 6.92}, "C1": {"Vzz_1e21_V_per_m2": 3.0, "asymmetry": 0.29}, "C2": {"Vzz_1e21_V_per_m2": 3.4, "asymmetry": 0.73}, "C3": {"Vzz_1e21_V_per_m2": 0.74, "asymmetry": 0.65}, "C4": {"Vzz_1e21_V_per_m2": -1.3, "asymmetry": 0.79}, "C5": {"Vzz_1e21_V_per_m2": 3.08, "asymmetry": 0.39}, "C6": {"Vzz_1e21_V_per_m2": 2.48, "asymmetry": 0.2}, "C7": {"Vzz_1e21_V_per_m2": 0.55, "asymmetry": 0.3}, "C8": {"Vzz_1e21_V_per_m2": 2.3, "asymmetry": 0.18}, "O1": {"Vzz_1e21_V_per_m2": 12.3, "asymmetry": 0.76, "isotope": "17O", "quadrupole_coupling_size_MHz": 7.64, "highest_NQR_line_MHz": 2.1}, "O2": {"Vzz_1e21_V_per_m2": 17.0, "asymmetry": 0.1, "isotope": "17O", "quadrupole_coupling_size_MHz": 10.5, "highest_NQR_line_MHz": 3.15}, "S": {"Vzz_1e21_V_per_m2": -21.0, "asymmetry": 0.44, "isotope": "33S", "quadrupole_coupling_size_MHz": 35.3, "highest_NQR_line_MHz": 18.2}, "Br": {"Vzz_1e21_V_per_m2": 19.7, "asymmetry": 0.02, "Vzz_axis": "towards a neighbouring Zn", "isotope": "79Br", "quadrupole_coupling_size_MHz": 147, "highest_NQR_line_MHz": 73.6}}}, "structure": {"cell": {"a": 7.856, "b": 9.577, "c": 9.791, "alpha": 104.14, "beta": 97.7, "gamma": 106.46}, "sites": [["N", "2i", 0.1247, 0.3337, 0.1977], ["H", "2i", 0.0344, 0.895, 0.8582], ["H", "2i", 0.0564, 0.1663, 0.0024], ["H", "2i", 0.1596, 0.6878, 0.0139], ["H", "2i", 0.177, 0.0598, 0.3544], ["H", "2i", 0.2055, 0.4241, 0.0367], ["H", "2i", 0.2504, 0.7483, 0.8734], ["H", "2i", 0.2423, 0.4863, 0.5506], ["H", "2i", 0.2763, 0.8833, 0.0424], ["H", "2i", 0.2581, 0.2332, 0.4988], ["H", "2i", 0.306, 0.5454, 0.2121], ["H", "2i", 0.3714, 0.5431, 0.4242], ["H", "2i", 0.3881, 0.2543, 0.071], ["H", "2i", 0.4176, 0.1416, 0.4353], ["H", "2i", 0.4013, 0.2482, 0.7648], ["H", "2i", 0.4252, 0.0839, 0.8099], ["H", "2i", 0.4454, 0.8438, 0.3107], ["H", "2i", 0.4908, 0.3735, 0.2493], ["H", "2i", 0.4657, 0.5574, 0.8981], ["Zn", "2i", 0.126, 0.6728, 0.4599], ["C", "2i", 0.0078, 0.8027, 0.9078], ["C", "2i", 0.1088, 0.3695, 0.3357], ["C", "2i", 0.1847, 0.7784, 0.9623], ["C", "2i", 0.2354, 0.505, 0.4446], ["C", "2i", 0.2665, 0.4274, 0.1451], ["C", "2i", 0.2802, 0.1258, 0.4528], ["C", "2i", 0.4294, 0.3714, 0.1416], ["C", "2i", 0.4275, 0.1411, 0.7263], ["O", "2i", 0.0255, 0.719, 0.6335], ["O", "2i", 0.311, 0.8831, 0.5211], ["S", "2i", 0.2445, 0.0182, 0.578], ["Br", "2i", 0.0709, 0.3167, 0.7452]], "relaxed_in": "r²SCAN+rVV10", "starting_structure": "a measured one from the Crystallography Open Database"}, "ground_state": {"method": "r²SCAN+rVV10", "program": "dft", "energy_above_hull_meV_per_atom": 166, "magnetic_order": "none"}, "notes_on_the_results": {"notes": ["By Löwdin's projections, Br's p orbital along the axis of Vzz holds 1.81 electrons, and the two across it 1.95 each on average. These counts move charge from anions to cations, so they compare only between sites with like neighbours, and to about 0.03 electron. In our tests an imbalance of under 0.2 electron followed the gradient poorly."]}, "run_times": {"this_property": ["r²SCAN+rVV10 single point with electric field gradients (64 atoms, 80 k-points): 33 s on 16 vCPUs (AMD EPYC).", "r²SCAN+rVV10 single point (64 atoms, 80 k-points): 52 s on 16 vCPUs (AMD EPYC).", "Together these used 23 vCPU-minutes."]}}